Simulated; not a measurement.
{"formula": "CaZn2Al6", "space_group": "P4/mmm", "property": "relaxed structure and formation energy", "method": {"name": "r²SCAN", "program": "dft", "known_error": "On alloys and other crystals with few anions or none in our tests, it missed measured formation enthalpies by 0.05 eV per atom and volumes by 1.5% on average. Its competing phases and elements may have used any of our builds. Put on one zero, their energies agreed within 0.13 meV per atom in nine of ten, but about one magnetic run in fifty ended in another state."}, "notes": ["A learned potential took the relaxation's first steps, and DFT finished it. No distortion of lower symmetry was looked for, except any that an order of spins or orbitals brings, so the crystal may be unstable against one.", "The hull is built from a list of measured and predicted phases of these elements, in the same method. Most of those were relaxed by a learned potential and then loosely by DFT, which in a few left the potential's cell as it was.", "The states at the Fermi level are averaged over about 0.1 eV.", "A label such as Al1 counts that element's sites, in the structure's order.", "The formation energy is relative to fcc Ca, hcp Zn and fcc Al.", "Our list of phases has no other structure of this formula, so none was compared."], "values": {"formation_energy_eV_per_atom": -0.144, "energy_above_hull_meV_per_atom": 44, "cohesive_energy_eV_per_atom": 3.1, "band_gap_eV": 0.0, "states_at_fermi_level_per_eV_per_atom": 0.4, "unenhanced_sommerfeld_coefficient_mJ_per_K2_per_mol_of_atoms": 0.95, "density_g_per_cm3": 3.47, "volume_Å3_per_atom": 17.68, "magnetic_order": "none", "dimensions_of_bonding": 3, "is_polar": false, "nearest_neighbours_Å": {"Zn–Zn": 2.47, "Zn–Al": 2.6, "Al–Al": 2.84, "Ca–Zn": 3.1}, "neighbours": {"Ca": "8 Zn at 3.10 Å and 8 Al at 3.52 Å", "Zn": "1 Zn at 2.47 Å, 4 Al at 2.60 Å and 4 Ca at 3.10 Å", "Al1": "12 Al (4 at 2.84 and 8 at 2.86 Å) [cuboctahedron]", "Al2": "12 Al (4 at 2.84 and 8 at 2.86 Å) [cuboctahedron]", "Al3": "2 Zn at 2.60 Å, 8 Al (4 at 2.84 and 4 at 2.86 Å) and 2 Ca at 3.52 Å"}, "lowest_mixture_of_other_formulas": [{"formula": "CaZn2Al2", "space_group": "I4/mmm", "share_of_atoms": 0.556, "formation_energy_eV_per_atom": -0.338, "structure_is_from": "the Materials Project"}, {"formula": "Al", "share_of_atoms": 0.444}], "energy_above_that_mixture_meV_per_atom": 44}, "structure": {"cell": {"a": 4.02, "c": 9.847}, "sites": [["Ca", "1a", 0, 0, 0], ["Zn", "2h", 0.5, 0.5, 0.1256], ["Al", "1b", 0, 0, 0.5], ["Al", "1d", 0.5, 0.5, 0.5], ["Al", "4i", 0, 0.5, 0.2936]], "relaxed_in": "r²SCAN", "before_relaxation": {"source": "a calculated one from the Alexandria database", "space_group": "P4/mmm", "cell": {"a": 4.106, "c": 9.752}, "sites": [["Ca", "1a", 0, 0, 0], ["Zn", "2h", 0.5, 0.5, 0.1277], ["Al", "1b", 0, 0, 0.5], ["Al", "1d", 0.5, 0.5, 0.5], ["Al", "4i", 0, 0.5, 0.2979]]}}, "notes_on_the_results": {"notes": ["The relaxed crystal is itself among the listed phases, one from Alexandria.", "No lower state came from starting with parallel or opposed spins."]}, "run_times": {"relaxation_and_ground_state": ["The learned potential PET-MAD, first guess at the structure, which DFT may not use (9 atoms): 14 s on 4 vCPUs (AMD EPYC).", "r²SCAN single point, 11 runs: from 3 s (9 atoms, 216 k-points, light settings) to 26 s (18 atoms, 98 k-points, spin-polarised, light settings) on 4 vCPUs, summing to 2.1 min.", "r²SCAN relaxation, 2 runs (9 atoms): 17 s (256 k-points, 5 steps) and 33 s (576 k-points, 6 steps) on 4 vCPUs (Intel Xeon).", "r²SCAN single point with band energies (9 atoms, 294 k-points, bands at 148 k-points): 13 s on 4 vCPUs (Intel Xeon Platinum 8488C).", "Together these used 13 vCPU-minutes."]}}